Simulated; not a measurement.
{"formula": "BaSrF4", "space_group": "R-3m", "property": "spin–orbit splittings at the band edges", "method": {"name": "r²SCAN with spin–orbit coupling", "program": "dft", "known_error": "In our tests on 11 semiconductors with no atom heavier than tellurium, r²SCAN's split-off energies were typically 5% under the measured ones (in Carrier and Wei, arXiv:cond-mat/0403409), while its gaps are usually too narrow, and its spin splittings have had only one test against measurement (Sakano et al., arXiv:1205.3005)."}, "notes": ["The bands, and so the gap, were made self-consistent with spin–orbit coupling, with no atom moved.", "The crystal has an inversion, which with time reversal keeps every level twofold, so no band's spins are split.", "Coordinates of k are in the reciprocal axes of the conventional cell.", "The remaining notes are on the crystal's structure and ground state.", "The gap of a halide in r²SCAN is typically 25 to 35% too narrow, by our tests."], "values": {"r²SCAN_gap_without_the_coupling_eV": 7.32, "r²SCAN_gap_with_the_coupling_eV": 7.31, "valence_top_at": "near k = (0.28, 0, 0.99)", "conduction_bottom_at": "Γ", "valence_spin_splitting_meV": 0, "valence_spin_splitting_coefficient_α_eV_Å": 0, "conduction_spin_splitting_meV": 0, "conduction_spin_splitting_coefficient_α_eV_Å": 0}, "structure": {"cell": {"a": 4.244, "c": 20.75}, "sites": [["Ba", "3a", 0, 0, 0], ["Sr", "3b", 0, 0, 0.5], ["F", "6c", 0, 0, 0.1296], ["F", "6c", 0, 0, 0.3801]], "relaxed_in": "r²SCAN", "starting_structure": "a calculated one from the Alexandria database"}, "ground_state": {"method": "r²SCAN", "program": "dft", "energy_above_hull_meV_per_atom": 17, "magnetic_order": "none"}, "notes_on_the_results": {"notes": ["Without the coupling, neither edge is a threefold level that lies clear of the other bands, so no split-off energy is given."]}, "run_times": {"this_property": ["r²SCAN+SOC single point with band energies (6 atoms, 108 k-points, with a search for the band edges over many further k-points): 8 s on 16 vCPUs (Intel Xeon)."]}}